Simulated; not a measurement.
{"formula": "Ba4Au3In", "space_group": "Pmm2", "property": "electric field gradients and quadrupole couplings", "method": {"name": "r²SCAN", "program": "dft", "known_error": "These runs use's own PAW data, which differ from the ground state's."}, "notes": ["The gradients are for atoms at rest. Vzz is the tensor's principal value of largest size. A coupling is the size of eQVzz/h, for the isotope's tabulated quadrupole moment Q (Stone, IAEA, INDC(NDS)-0833, 2021). A site's number counts its element's sites in the structure's order.", "Spin–orbit coupling is left out, which can move the gradients at and beside Au and In. In our tests it moved some heavy elements' by next to nothing, and Bi's in Bi₂Se₃ by over half."], "caution": "Some of these results are doubtful; see the notes after them.", "values": {"sites": {"Ba1": {"Vzz_1e21_V_per_m2": 3.65, "asymmetry": 0.53, "isotope": "137Ba", "quadrupole_coupling_size_MHz": 20.8, "highest_NQR_line_MHz": 10.9}, "Ba2": {"Vzz_1e21_V_per_m2": -2.48, "asymmetry": 0.75, "isotope": "137Ba", "quadrupole_coupling_size_MHz": 14.2, "highest_NQR_line_MHz": 7.72}, "Ba3": {"Vzz_1e21_V_per_m2": -2.28, "asymmetry": 0.99, "isotope": "137Ba", "quadrupole_coupling_size_MHz": 13.0, "highest_NQR_line_MHz": 7.5}, "Ba4": {"Vzz_1e21_V_per_m2": 2.09, "asymmetry": 0.7, "isotope": "137Ba", "quadrupole_coupling_size_MHz": 11.9, "highest_NQR_line_MHz": 6.43}, "Au1": {"Vzz_1e21_V_per_m2": -10.9, "asymmetry": 0.36, "Vzz_axis": "along b", "isotope": "197Au", "quadrupole_coupling_size_MHz": 145, "highest_NQR_line_MHz": 73.9}, "Au2": {"Vzz_1e21_V_per_m2": -11.3, "asymmetry": 0.42, "Vzz_axis": "along b", "isotope": "197Au", "quadrupole_coupling_size_MHz": 149, "highest_NQR_line_MHz": 76.7}, "Au3": {"Vzz_1e21_V_per_m2": 31.1, "asymmetry": 0.79, "Vzz_axis": "along a", "isotope": "197Au", "quadrupole_coupling_size_MHz": 411, "highest_NQR_line_MHz": 226}, "In": {"Vzz_1e21_V_per_m2": 7.85, "asymmetry": 0.31, "isotope": "115In", "quadrupole_coupling_size_MHz": 147, "highest_NQR_line_MHz": 24.2}}}, "structure": {"cell": {"a": 4.57, "b": 5.052, "c": 12.282}, "sites": [["Ba", "1a", 0, 0, 0], ["Ba", "1b", 0, 0.5, 0.2931], ["Ba", "1c", 0.5, 0, 0.5104], ["Ba", "1d", 0.5, 0.5, 0.7717], ["Au", "1a", 0, 0, 0.7154], ["Au", "1b", 0, 0.5, 0.5678], ["Au", "1c", 0.5, 0, 0.2098], ["In", "1d", 0.5, 0.5, 0.0799]], "relaxed_in": "r²SCAN", "starting_structure": "a calculated one from the Alexandria database"}, "ground_state": {"method": "r²SCAN", "program": "dft", "energy_above_hull_meV_per_atom": 43, "magnetic_order": "none"}, "notes_on_the_results": {"notes": ["By Löwdin's projections in the DFT code, Au1's d orbitals hold 9.73 electrons, and dxy + dx²−y² − (dxz + dyz)/2 − dz² is 0.00, with z along the axis of Vzz; Au2's d orbitals hold 9.72 electrons, and dxy + dx²−y² − (dxz + dyz)/2 − dz² is 0.00, with z along the axis of Vzz; Au3's d orbitals hold 9.69 electrons, and dxy + dx²−y² − (dxz + dyz)/2 − dz² is −0.02, with z along the axis of Vzz. These counts move charge from anions to cations, so they compare only between sites with like neighbours, and to about 0.03 electron. A positive imbalance makes Vzz more positive, but uneven p orbitals, which aren't counted, often outweigh it.", "The gradient at Au1, Au2 and Au3 is less sure than the known error says. Those of linear gold(I) were 11 to 38% too small, and those of square-planar gold(III) up to 1.9 mm/s off, most of all where the measured one is near zero.", "At Ba1, Ba2, Ba3, Ba4 and In, a coarser mesh of k-points may change the gradient by up to a quarter, or by 0.04 × 10²¹ V/m² where it is small.", "Where the asymmetry is near 1, Vzz's sign and axis say little."]}, "run_times": {"this_property": ["r²SCAN single point with electric field gradients (8 atoms, 1,430 k-points): 2.5 min on 4 vCPUs (Intel Xeon).", "r²SCAN single point with electric field gradients on a coarser k-mesh as a check (8 atoms, 660 k-points): 2.6 min on 4 vCPUs (Intel Xeon).", "r²SCAN single point (8 atoms, 336 k-points): 73 s on 4 vCPUs (AMD EPYC).", "Together these used 25 vCPU-minutes."]}}